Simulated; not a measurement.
{"formula": "HfMo2O8", "space_group": "P-31c", "property": "point defect", "of": {"defect": "Hf vacancy", "site": ["Hf", "4f", "1/3", "2/3", 0.0296]}, "method": {"name": "r²SCAN+rVV10 supercell at one k-point, searched from several starting structures in PBEsol, corrected for its size, and set against HSE06's band edges", "program": "VASP 6.6.1, with our DFT code for the band edges and the permittivity, and pydefect 0.10.1 for the correction", "known_error": "This sort of defect wasn't checked systematically, but donors' levels deeper than 0.1 eV were 0.4 eV from measured ones on average, and anion vacancies' 0.6 eV; formation energies were 0.5 eV off for Schottky and Frenkel pairs, nearly all in halides, and a like calculation of neutral oxygen vacancies was 0.8 eV off."}, "notes": ["Charges from +4 to −4 were calculated, in a supercell of 66 atoms whose images lie 10.1 Å apart. There, at one mean-value k-point, away from Γ, VASP relaxed 49 defect structures with PBEsol, and then, with r²SCAN+rVV10, the best at each charge that the defect held. A relaxation stops, often at its first step in the second functional, once it is predicted to gain under 4 meV more in the first or 8 meV in the second, and that gain is counted. One that runs out of steps may have up to 50 meV left. The size correction (after Kumagai and Oba) uses a static permittivity of 7.2 to 13.3 by axis. Of two sites it is on the one that is lowest at a charge of −4, by 0.59 eV in PBEsol. Its other charges were started only there, and on another site its levels may differ.", "Only the nearest neighbours are listed, so longer bonds may be left out.", "The remaining notes are on the crystal's structure and ground state.", "A real form can lie above another if it is made at high pressure or temperature. DFT can also misrank two forms, as r²SCAN puts rutile above anatase, and hcp Co above bcc.", "In a wide-gap oxide of Ti, V, Nb, Ta, Mo or W, the gap in r²SCAN+rVV10 is typically 0 to 15% below the measured edge of absorption, by our tests."], "caution": "Some of these results are doubtful; see the notes after them.", "values": {"stable_charges": null, "transition_levels": null, "formation_energy_with_fermi_level_at_valence_band_top_eV": null, "formation_energy_with_fermi_level_in_mid_gap_eV": null}, "structure": {"cell": {"a": 10.069, "c": 11.401}, "sites": [["Hf", "2b", 0, 0, 0], ["Hf", "4f", "1/3", "2/3", 0.0296], ["Mo", "12i", 0.0166, 0.3429, 0.6529], ["O", "12i", 0.0052, 0.1693, 0.1047], ["O", "12i", 0.0514, 0.3643, 0.8001], ["O", "12i", 0.1634, 0.4966, 0.1307], ["O", "12i", 0.1618, 0.5008, 0.5721]], "relaxed_in": "r²SCAN+rVV10", "starting_structure": "a calculated one from the Materials Project"}, "ground_state": {"method": "r²SCAN+rVV10", "program": "our DFT code", "energy_above_hull_meV_per_atom": 22, "magnetic_order": "none"}, "notes_on_the_results": {"notes": ["The band edges are HSE06's, by our DFT code, 4.7 eV apart. Aligned by the mean electrostatic potential, HSE06's valence-band top lies 0.67 eV below r²SCAN+rVV10's, and its conduction-band bottom 0.38 eV above r²SCAN+rVV10's, whose gap is 3.62 eV with the supercell's settings. These values leave out spin–orbit coupling, which narrows the ground state's gap by 0.07 eV. Unless it is said below, a deep level stays put while those edges move, so its depth changes by that edge's shift.", "The defect's levels aren't settled, since at a charge of +4, +3, +2, +1 and 0 the whole cell rearranged. Started from the same rearrangement, the perfect supercell gains nothing that matters in PBEsol, so the rearrangement is the defect's own, and reaches too far for this cell.", "The study goes on without counting those runs of the defect, so none of the numbers below is settled. That leaves no calculated state at a charge of +4, +3 and +1, though one there may be stable. It may lie far lower, so any formation energy below may be far too high, and any charge beyond those that were calculated is a guess. As the Fermi level rises through the gap, the defect's charge goes from +2 to 0, then −1, then −2, then −4. (+2/0) isn't settled: at a charge of +1, a state that holds its electron may be missing. Whatever that state's energy, the charges +2 and 0 cross 0.85 eV above the valence-band top and 3.82 eV below the conduction-band bottom. The charge of 0 may not be stable at all, since the state at a charge of +1 may lie lower. (0/−1) lies 1.11 eV above the valence-band top and 3.55 eV below the conduction-band bottom. (−1/−2) lies 2.69 eV above the valence-band top and 1.97 eV below the conduction-band bottom. (−2/−4) lies 2.74 eV above the valence-band top and 1.93 eV below the conduction-band bottom. It takes more than one electron at once (negative U), and there the charge −3 lies 0.62 eV higher with its hole self-trapped (and its self-interaction taken out).", "At a charge of −4, its 6 nearest O (at first 2.06 Å away) move by 0.1 to 0.5 Å outwards. At a charge of −2, one O atom nearby moves 2.1 Å, and then has 1 O at 1.46 Å, while one other O atom moves 1.9 Å towards the site. At a charge of −1, with one unpaired electron and 89% of the atoms' spin on two O, one O atom nearby moves 3.3 Å, into the empty site, and then has 1 O at 1.34 Å, while one other O atom moves 2.6 Å towards the site. At a charge of 0, one O atom nearby moves 2.4 Å, and then has 1 O at 1.47 Å, while one other O atom moves 2.2 Å towards the site, and 4 atoms have between them formed 2 O–O bonds of 1.43 to 1.47 Å. At a charge of +2, one O atom nearby moves 1.5 Å, and then has 1 O at 1.43 Å, while 8 other O atoms move 0.7 to 1.4 Å, and 6 atoms have between them formed 3 O–O bonds of 1.43 Å.", "Formation energy, not settled: 6.07 eV with the Fermi level in mid-gap (5.59 eV at the valence-band top and −2.09 eV at the conduction-band bottom), under the conditions of growth that favour the defect most, with a chemical potential, counted from the element at 0 K, of −9.39 eV for Hf, in equilibrium with O₂ gas at 1000 K and 1 bar and solid HfO₂ from the Materials Project. Under the conditions that favour it least, it costs 1.12 eV more. Where the energy is below zero, the defect would form until it had moved the Fermi level. These energies put the crystal 19 meV per atom above its competing phases of other formulas, which is within the functional's error, so it is taken as level with them, which narrows the chemical potentials' range or fixes them.", "At a charge of −2 the defect can capture a hole from the valence-band top, which frees 2.69 eV. Its luminescence isn't settled, since its levels aren't, so these numbers are only for information. The atoms then rearrange, by 20.8 amu^½ Å in mass-weighted distance, and give 1.52 eV to phonons, so the emission peaks at 1.17 eV. Of that relaxation, 0.21 eV is the correction for the cell's size, mostly for the ions' polarisation beyond it. The motion and its forces are only those within the cell. An atom moves by 1.5 Å or more, so that distance is too long if a like site lies nearer. By the forces that set off that motion, the phonons' mean energy is 34 meV, and so the Huang–Rhys factor is 45. That makes the band 0.53 eV wide at half its height in the cold, and 0.70 eV at 300 K. The two states' parabolas cross 0.23 eV up, which is the classical barrier to capture without light. Any error in HSE06's gap passes into these energies.", "At a charge of +4, +3, +2, +1, 0, −1, −2 and −3 at least one starting structure didn't settle, or rearranged the whole cell, and is left out. At a charge of −2 or above, the vacancy's holes can bond the anions around it in many ways. So further starting structures brought those anions together, or moved one towards the empty site. The most promising new structures, if any, were also relaxed in r²SCAN+rVV10, and count where it finds them clearly lower. A still lower one isn't ruled out.", "These further numbers aren't settled. States at a charge of +4, +3, +2, +1 and 0 aren't counted, since the whole cell rearranged. If they are counted, then by r²SCAN+rVV10's own states, at +4, +3, +2, +1, 0, −1, −2, −3 and −4, without the trapped one, (+4/+2) lies 0.79 eV above the valence-band top, (+2/−1) lies 1.75 eV above the valence-band top, the metastable (+2/+1) lies 2.13 eV above the valence-band top, the uncounted state at a charge of +3 misses being stable by 1.97 eV, the uncounted state at a charge of +1 misses being stable by 0.38 eV and the uncounted state at a charge of 0 misses being stable by 0.28 eV.", "The remaining notes are on the crystal's structure and ground state.", "The crystal lies 22 meV per atom above another structure of this formula, one from the Materials Project in space group C2/c."]}, "run_times": {"this_property": ["Our DFT code, r²SCAN single point (66 atoms, 12 k-points): 25 s on 4 vCPUs (AMD EPYC).", "Our DFT code, r²SCAN single point (66 atoms, 4×4×4 k-mesh): 26 s on 16 vCPUs (AMD EPYC).", "Our DFT code, r²SCAN single point with band energies, 3 runs (66 atoms): from 20 s (12 k-points, bands at 10 k-points) to 33 s (12 k-points, bands at 13 k-points) on 16 vCPUs (AMD EPYC), summing to 75 s.", "Our DFT code, HSE06 single point with band energies (66 atoms, 2×2×2 k-mesh, bands at 1 k-point): 5.0 min on 32 vCPUs (AMD EPYC).", "Our DFT code, r²SCAN DFPT Γ-point phonons, permittivity and Born charges with their ground state (66 atoms, 12 k-points, further k-points of its own for the field's response): 7.9 min on 16 vCPUs (AMD EPYC).", "pydefect, finite-size charge corrections, 59 runs: 1 to 5 s each on 4 vCPUs, summing to 2.4 min.", "Its runs, timed or not, include those on the perfect crystal, and any on an element, but not those behind its hull of competing phases."]}}